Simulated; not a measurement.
{"formula": "BaCuAsS4", "space_group": "I-4", "property": "relaxed structure and formation energy", "method": {"name": "r²SCAN+rVV10", "program": "dft"}, "notes": ["A learned potential took the relaxation's first steps, and DFT finished it. No distortion of lower symmetry was looked for, except any that an order of spins or orbitals brings, so the crystal may be unstable against one.", "The hull is built from a list of measured and predicted phases of these elements, in the same method. Most of those were relaxed by a learned potential and then loosely by DFT, which in a few left the potential's cell as it was.", "In our tests the cohesive energies of 22 transition metals missed by 0.4 eV per atom on average, and a compound carries its elements' errors in proportion.", "The formation energy is relative to bcc Ba, fcc Cu, grey As and orthorhombic S₈.", "Our list of phases has no other structure of this formula, so none was compared.", "r²SCAN+rVV10 puts Cu's and Ag's filled d levels too high, so such a compound's gap is typically 0.6 to 1.1 eV too narrow, and can close."], "structure": {"cell": {"a": 6.86, "c": 7.837}, "sites": [["Ba", "2a", 0, 0, 0], ["Cu", "2b", 0, 0, 0.5], ["As", "2c", 0, 0.5, 0.25], ["S", "8g", 0.1514, 0.2479, 0.3664]], "relaxed_in": "r²SCAN+rVV10", "before_relaxation": {"source": "a calculated one from the Alexandria database", "space_group": "I-4", "cell": {"a": 6.915, "c": 8.152}, "sites": [["Ba", "2a", 0, 0, 0], ["Cu", "2b", 0, 0, 0.5], ["As", "2c", 0, 0.5, 0.25], ["S", "8g", 0.1496, 0.2484, 0.3671]]}}, "values": {"formation_energy_eV_per_atom": -0.829, "energy_above_hull_meV_per_atom": 115, "cohesive_energy_eV_per_atom": 3.93, "band_gap_eV": 1.25, "gap_is_direct": true, "least_direct_gap_eV": 1.25, "density_g_per_cm3": 3.64, "volume_Å3_per_atom": 26.34, "magnetic_order": "none", "dimensions_of_bonding": 3, "is_polar": false, "nearest_neighbours_Å": {"As–S": 2.21, "Cu–S": 2.25, "Ba–S": 3.13}, "neighbours": {"Ba": "8 S (4 at 3.13 and 4 at 3.50 Å)", "Cu": "4 S at 2.25 Å [CuS₄ tetrahedron, angles 102 to 125°]", "As": "4 S at 2.21 Å", "S": "1 As at 2.21 Å, 1 Cu at 2.25 Å (As–S–Cu 124°) and 2 Ba at 3.13 and 3.50 Å"}, "shortest_distances_of_other_pairs_Å": {"Ba–Cu": 3.92}, "lowest_mixture_of_other_formulas": [{"formula": "Ba3As2S8", "space_group": "P2_1/c", "share_of_atoms": 0.619, "formation_energy_eV_per_atom": -1.333, "structure_is_by_analogy": true}, {"formula": "Cu9As4S12", "space_group": "R3", "share_of_atoms": 0.298, "formation_energy_eV_per_atom": -0.325, "structure_is_by_analogy": true}, {"formula": "CuS", "space_group": "R-3m", "share_of_atoms": 0.048, "formation_energy_eV_per_atom": -0.291, "structure_is_from": "our own calculations"}, {"formula": "CuS2", "space_group": "Pnnm", "share_of_atoms": 0.036, "formation_energy_eV_per_atom": -0.214, "structure_is_from": "the Materials Project"}], "energy_above_that_mixture_meV_per_atom": 115}, "notes_on_the_results": {"notes": ["Through its 8 S, Ba shares edges with 2 Cu and 4 As, and corners with 8 Ba and 4 Cu. Through its 4 S, Cu shares edges with 2 Ba, and corners with 4 Ba and 4 As. Through its 4 S, As shares edges with 4 Ba, and corners with 4 Cu.", "The CuS in the mixture lies 8 meV per atom below a measured form, which is in space group P6_3/mmc (COD 9009723).", "No moments survive from a start with parallel spins.", "The band gap is direct, at Γ."], "on_the_method": {"known_error": "On compounds with a large volume per atom in our tests, it missed measured formation enthalpies by 0.06 eV per atom and volumes by 1.7% on average. Its competing phases and elements may have used any of our builds. Put on one zero, their energies agreed within 0.13 meV per atom in nine of ten, but about one magnetic run in fifty ended in another state."}}, "run_times": {"relaxation_and_ground_state": ["The learned potential PET-MAD, first guess at the structure, which DFT may not use (7 atoms): 18 s on 4 vCPUs (AMD EPYC).", "r²SCAN+rVV10 single point, 2 runs (7 atoms): 11 s (4×4×4 k-mesh, spin-polarised) and 13 s (192 k-points) on 4 vCPUs (Intel Xeon).", "r²SCAN+rVV10 relaxation (7 atoms, 4×4×4 k-mesh, 5 steps): 14 s on 4 vCPUs (Intel Xeon).", "r²SCAN+rVV10 single point with band energies, 2 runs (7 atoms, 4×4×4 k-mesh): 8 s (bands at 3 k-points) and 17 s (bands at 54 k-points) on 4 vCPUs.", "Together these used 5.4 vCPU-minutes."]}}